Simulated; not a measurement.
{"material": "amorphous SiO₂/largely crystalline HfO₂ with an oxide layer of 75% Po and 25% Ga", "family": "dipole layers between amorphous silica and largely crystalline hafnia", "design": {"dopant": "Po", "codopant": "Ga", "share": 25}, "added_cations_1e14_per_cm2": {"Ga": 1.81, "Po": 5.44}, "method": "Learned potentials made this structure. NEP89 quenched the two films, and PET-MAD relaxed them, and then, with every mass set to 25 u, melted the middle of the stack at 5000 K, held it at 3200 K for 4.5 ps, cooled it to 1400 K in 9 ps and then to 100 K, and relaxed it. r²SCAN at 500 eV (PAW, Γ point, dipole correction) then relaxed it for up to 12 steps, towards 0.12 eV/Å. Atoms tagged 0 stayed where the potentials put them, and those tagged 2 moved as one body. The undoped stacks' and crystalline oxides' values were calculated beforehand in the DFT code, with the same PAW files. A threshold shift is the vacuum step of a blank, which is the same stack with a layer of HfO₂, less this stack's.", "check_against_measurements": "This method missed its check: for six elements, differences between mean shifts were 0.32 V off, where 0.25 was allowed and predicting no change gives 0.44. That supports a large change's direction, and not its size. The other quantities are unchecked. No measured shift was compared for Ga. No measured shift was compared for Po.", "limits": "There is no silicon channel, gate metal or fixed charge, and the layer was put at the interface by hand. The potentials have no explicit long-range electrostatics. PET-MAD's energies favour large dipoles more than r²SCAN's do, so it probably exaggerates differences between layers. The slab's free faces can set its gap. The melt's height is fixed by an assumed volume for each oxide, which the added thickness mostly repeats.", "note": "This is one small glass. Its step scatters from glass to glass by 0.6 to 1.2 V, depending on the layer, so only the mean of many is a prediction. A state's shares are as the DFT code divides it among the atoms, and another division would give other shares.", "zero_of_the_shifts": "The blank only adds HfO₂ to HfO₂, which should shift nothing, yet its vacuum step lies 0.26 ± 0.05 V from that of the stack with no layer, for an unknown cause. So the zero of these shifts is unsure by about that much, and those from the blank were mostly more negative than the measured ones.", "threshold_shift_of_all_cells_V": {"mean": -0.705, "standard_error": 0.066, "cells": 123, "mean_from_the_stack_with_no_layer": -0.446}, "r2SCAN": {"vacuum_step_hafnia_less_silica_eV": -1.557, "slab_gap_eV": 2.996, "highest_filled_state_shares": {"O": 0.93, "Si": 0.01, "Hf": 0.0, "Po": 0.06, "Ga": 0.0}, "lowest_empty_state_shares": {"O": 0.43, "Si": 0.02, "Hf": 0.06, "Po": 0.49, "Ga": 0.0}, "threshold_shift_V": -0.133, "largest_force_left_eV_per_angstrom": 0.087, "dopants": {"Ga": {"effective_coordination_number": 4.01, "oxygen_bond_angstrom": 1.874, "share_of_its_oxygens_on_Si": 0.33, "share_of_its_oxygens_on_Hf": 0.33}, "Po": {"effective_coordination_number": 3.26, "oxygen_bond_angstrom": 2.025, "share_of_its_oxygens_on_Si": 0.26, "share_of_its_oxygens_on_Hf": 0.47}}, "Si_O_Si_bridges": 41, "oxygens_on_one_Si": 14, "O_O_bonds": 0}, "structure_from_the_learned_potentials": {"cell_angstrom": [10.5, 10.5, 29.0], "elements": "O O O O O O O O O Si O O Si Si O Si Si Si O O O O O O O Si O O O O O Si O O O O O O O O O O Si Si Si O Si O O O Si O O O Si Si O O Si Si Si O Si O Si Si O O Si O Si Si O Hf O O O O O O O Hf Hf O O O Hf Hf O Hf O O O Hf Hf O Hf O O O Hf O O O O O O Hf O O O O Hf O O Hf O Hf Hf O O O O Hf O Hf O O O O O Hf O Hf Hf O Hf Hf O Hf O Hf O O Po Po O O O O O Ga O O Ga O O Po O Po O Po O O O O Po", "tags": "10010001001010111010110111011000110111100011001000000010111011111011000022212112122111212112221111111212121121222111112212211211122222122122212211111111111111111111111", "positions_angstrom": [[2.138, 3.249, 12.261], [7.977, 2.748, 6.727], [0.426, 9.484, 7.309], [2.885, 7.24, 11.21], [2.584, 2.646, 5.6], [4.185, 0.449, 6.061], [9.515, 9.741, 5.123], [10.08, 2.616, 10.984], [2.039, 4.202, 7.626], [7.746, 1.691, 7.923], [4.739, 6.477, 16.588], [6.371, 1.012, 7.466], [2.789, 0.936, 9.278], [0.568, 9.525, 5.683], [5.505, 6.347, 10.538], [5.249, 5.061, 9.575], [0.588, 2.554, 12.294], [9.56, 9.828, 8.097], [6.884, 9.925, 9.849], [1.297, 8.131, 5.186], [8.502, 6.212, 9.951], [4.389, 0.636, 9.454], [8.597, 4.931, 5.486], [8.27, 8.299, 11.596], [7.768, 2.196, 9.5], [0.868, 0.565, 17.276], [0.085, 3.268, 6.098], [2.102, 7.714, 15.541], [8.766, 5.832, 12.509], [8.351, 9.051, 7.342], [9.152, 0.88, 7.927], [5.559, 10.349, 6.719], [4.47, 2.04, 12.173], [1.634, 5.556, 9.77], [2.138, 6.81, 7.361], [2.62, 2.329, 10.057], [9.51, 9.35, 9.619], [10.455, 1.686, 16.569], [7.7, 2.749, 12.133], [9.245, 4.48, 8.069], [2.243, 1.184, 7.752], [7.773, 6.522, 7.437], [9.07, 6.849, 11.323], [1.507, 6.342, 11.189], [9.147, 3.828, 6.561], [1.614, 5.299, 5.303], [3.5, 2.924, 11.277], [8.038, 7.598, 5.1], [1.598, 0.23, 5.35], [6.657, 4.666, 8.696], [1.607, 3.85, 6.107], [4.051, 5.562, 8.619], [10.165, 6.702, 6.466], [6.602, 9.758, 5.579], [8.528, 2.047, 10.949], [1.216, 6.734, 6.026], [8.612, 0.459, 11.424], [9.438, 8.844, 19.716], [5.304, 9.797, 9.488], [2.69, 1.112, 6.182], [4.515, 7.4, 11.303], [0.139, 7.254, 11.08], [8.259, 9.607, 10.62], [4.719, 8.811, 10.585], [0.608, 8.055, 16.224], [8.066, 5.465, 8.617], [4.524, 3.988, 10.568], [2.492, 0.917, 17.497], [8.619, 6.443, 6.064], [5.19, 9.317, 7.951], [2.451, 5.576, 8.374], [8.099, 9.102, 5.73], [5.64, 4.083, 22.083], [4.17, 7.583, 23.47], [2.875, 2.336, 23.845], [7.668, 2.463, 14.732], [5.317, 9.333, 23.896], [7.316, 4.238, 18.183], [9.767, 7.886, 15.334], [8.17, 4.084, 21.893], [7.63, 7.003, 17.696], [6.757, 5.833, 22.374], [1.506, 2.336, 22.37], [7.873, 10.442, 16.083], [0.872, 5.336, 15.28], [1.316, 5.612, 12.556], [1.507, 9.335, 22.368], [3.168, 3.926, 19.703], [0.068, 2.333, 23.897], [2.516, 0.594, 19.717], [6.321, 4.314, 13.301], [2.876, 9.338, 23.843], [2.874, 5.839, 23.844], [4.17, 0.583, 23.473], [8.419, 4.238, 19.804], [6.757, 2.288, 20.334], [5.782, 5.63, 18.35], [5.016, 7.381, 12.838], [0.479, 0.417, 18.864], [5.651, 1.368, 17.447], [3.836, 2.529, 16.829], [2.92, 7.585, 21.886], [1.772, 2.38, 20.347], [5.315, 5.832, 23.895], [8.164, 5.268, 15.267], [8.125, 5.836, 23.849], [9.422, 2.516, 19.726], [9.156, 0.546, 19.919], [0.39, 4.085, 22.084], [4.23, 9.892, 19.704], [0.391, 7.585, 22.083], [0.069, 9.335, 23.896], [9.421, 7.584, 23.476], [9.412, 6.064, 19.725], [4.247, 5.695, 19.794], [5.845, 0.752, 19.464], [1.689, 5.973, 20.255], [5.905, 2.15, 13.523], [4.169, 4.082, 23.474], [8.17, 0.584, 21.891], [6.913, 5.807, 20.237], [8.126, 2.336, 23.85], [8.172, 7.583, 21.891], [8.451, 4.204, 13.624], [1.754, 9.096, 20.282], [6.758, 2.335, 22.375], [7.046, 7.998, 14.932], [6.323, 0.17, 13.617], [5.588, 7.666, 19.001], [2.92, 0.585, 21.887], [5.642, 0.585, 22.083], [9.423, 0.583, 23.474], [0.392, 0.584, 22.079], [1.505, 5.836, 22.37], [3.815, 7.787, 19.943], [5.317, 2.334, 23.9], [6.758, 9.334, 22.373], [0.444, 7.396, 19.535], [5.644, 7.584, 22.082], [9.42, 4.084, 23.477], [8.126, 9.337, 23.848], [7.714, 7.693, 19.614], [2.918, 4.085, 21.889], [0.067, 5.835, 23.898], [5.446, 5.903, 14.22], [7.634, 1.862, 16.772], [2.101, 3.78, 18.042], [6.893, 9.5, 20.316], [0.79, 1.01, 12.705], [7.79, 0.512, 18.55], [4.83, 2.433, 15.158], [1.947, 4.621, 13.945], [2.183, 3.138, 15.554], [0.775, 9.658, 16.514], [8.275, 6.946, 15.972], [0.361, 7.218, 17.58], [4.072, 2.011, 19.46], [1.604, 9.727, 12.03], [1.924, 10.288, 10.019], [7.953, 9.664, 14.215], [3.262, 9.887, 12.932], [0.6, 3.875, 16.641], [10.348, 3.376, 13.485], [4.579, 4.037, 17.891], [2.834, 7.895, 18.216], [3.732, 4.994, 13.954], [3.814, 8.259, 16.517]]}, "structure_after_r2SCAN": {"cell_angstrom": [10.5, 10.5, 29.0], "elements": "O O O O O O O O O Si O O Si Si O Si Si Si O O O O O O O Si O O O O O Si O O O O O O O O O O Si Si Si O Si O O O Si O O O Si Si O O Si Si Si O Si O Si Si O O Si O Si Si O Hf O O O O O O O Hf Hf O O O Hf Hf O Hf O O O Hf Hf O Hf O O O Hf O O O O O O Hf O O O O Hf O O Hf O Hf Hf O O O O Hf O Hf O O O O O Hf O Hf Hf O Hf Hf O Hf O Hf O O Po Po O O O O O Ga O O Ga O O Po O Po O Po O O O O Po", "tags": "10010001001010111010110111011000110111100011001000000010111011111011000022212112122111212112221111111212121121222111112212211211122222122122212211111111111111111111111", "positions_angstrom": [[2.165, 3.313, 12.243], [7.977, 2.748, 6.727], [0.426, 9.484, 7.309], [2.916, 7.296, 11.226], [2.584, 2.646, 5.6], [4.185, 0.449, 6.061], [9.515, 9.741, 5.123], [10.128, 2.652, 10.977], [2.039, 4.202, 7.626], [7.746, 1.691, 7.923], [4.862, 6.856, 16.468], [6.371, 1.012, 7.466], [2.809, 0.974, 9.274], [0.568, 9.525, 5.683], [5.51, 6.398, 10.518], [5.259, 5.096, 9.572], [0.623, 2.624, 12.303], [9.56, 9.828, 8.097], [6.894, 9.982, 9.837], [1.297, 8.131, 5.186], [8.522, 6.255, 9.924], [4.414, 0.689, 9.427], [8.597, 4.931, 5.486], [8.292, 8.368, 11.574], [7.792, 2.224, 9.492], [1.033, 0.892, 17.164], [0.085, 3.268, 6.098], [2.222, 8.011, 15.432], [8.858, 5.958, 12.466], [8.351, 9.051, 7.342], [9.152, 0.88, 7.927], [5.559, 10.349, 6.719], [4.493, 2.113, 12.193], [1.652, 5.588, 9.773], [2.138, 6.81, 7.361], [2.653, 2.371, 10.052], [9.524, 9.394, 9.626], [10.603, 2.02, 16.485], [7.755, 2.852, 12.098], [9.245, 4.48, 8.069], [2.243, 1.184, 7.752], [7.773, 6.522, 7.437], [9.113, 6.947, 11.259], [1.532, 6.414, 11.163], [9.147, 3.828, 6.561], [1.614, 5.299, 5.303], [3.52, 2.977, 11.277], [8.038, 7.598, 5.1], [1.598, 0.23, 5.35], [6.657, 4.666, 8.696], [1.607, 3.85, 6.107], [4.051, 5.562, 8.619], [10.165, 6.702, 6.466], [6.602, 9.758, 5.579], [8.571, 2.109, 10.934], [1.216, 6.734, 6.026], [8.62, 0.521, 11.424], [9.625, 9.225, 19.6], [5.315, 9.844, 9.471], [2.69, 1.112, 6.182], [4.546, 7.465, 11.295], [0.183, 7.351, 11.017], [8.267, 9.674, 10.61], [4.723, 8.877, 10.574], [0.75, 8.365, 16.135], [8.066, 5.465, 8.617], [4.555, 4.032, 10.581], [2.657, 1.242, 17.375], [8.619, 6.443, 6.064], [5.19, 9.317, 7.951], [2.451, 5.576, 8.374], [8.099, 9.102, 5.73], [5.85, 4.478, 21.976], [4.38, 7.978, 23.364], [3.085, 2.731, 23.739], [7.761, 2.686, 14.69], [5.527, 9.728, 23.789], [7.534, 4.588, 18.081], [9.914, 8.174, 15.246], [8.38, 4.479, 21.786], [7.806, 7.307, 17.593], [6.967, 6.228, 22.267], [1.716, 2.731, 22.264], [8.095, 10.745, 16.048], [0.94, 5.574, 15.212], [1.302, 5.671, 12.515], [1.717, 9.73, 22.262], [3.36, 4.344, 19.602], [0.278, 2.728, 23.79], [2.7, 0.976, 19.605], [6.426, 4.509, 13.205], [3.086, 9.733, 23.736], [3.084, 6.234, 23.738], [4.38, 0.978, 23.366], [8.63, 4.622, 19.699], [6.93, 2.68, 20.225], [6.005, 6.008, 18.228], [5.108, 7.511, 12.814], [0.666, 0.784, 18.76], [5.836, 1.672, 17.345], [4.033, 2.87, 16.798], [3.13, 7.98, 21.779], [1.977, 2.77, 20.234], [5.525, 6.227, 23.789], [8.275, 5.495, 15.213], [8.335, 6.231, 23.743], [9.607, 2.893, 19.605], [9.368, 0.914, 19.835], [0.6, 4.48, 21.977], [4.422, 10.281, 19.624], [0.601, 7.98, 21.976], [0.279, 9.73, 23.789], [9.631, 7.979, 23.369], [9.61, 6.454, 19.643], [4.452, 6.09, 19.662], [6.038, 1.123, 19.386], [1.903, 6.356, 20.141], [5.989, 2.375, 13.455], [4.379, 4.477, 23.367], [8.38, 0.98, 21.785], [7.11, 6.183, 20.126], [8.336, 2.731, 23.744], [8.382, 7.978, 21.785], [8.539, 4.373, 13.597], [1.943, 9.488, 20.176], [6.968, 2.73, 22.269], [7.182, 8.289, 14.898], [6.407, 0.402, 13.662], [5.8, 8.06, 18.886], [3.13, 0.98, 21.78], [5.852, 0.98, 21.977], [9.633, 0.978, 23.368], [0.602, 0.98, 21.973], [1.715, 6.231, 22.263], [4.039, 8.18, 19.834], [5.527, 2.728, 23.794], [6.968, 9.729, 22.266], [0.642, 7.785, 19.451], [5.854, 7.978, 21.976], [9.63, 4.479, 23.371], [8.336, 9.732, 23.742], [7.902, 8.073, 19.502], [3.128, 4.48, 21.783], [0.277, 6.23, 23.792], [5.489, 6.022, 14.158], [7.807, 2.165, 16.708], [2.332, 4.198, 17.929], [7.084, 9.879, 20.22], [0.817, 1.076, 12.73], [7.986, 0.89, 18.491], [4.989, 2.818, 15.11], [2.019, 4.761, 13.917], [2.322, 3.424, 15.489], [0.905, 9.975, 16.424], [8.427, 7.196, 15.856], [0.554, 7.546, 17.504], [4.243, 2.394, 19.27], [1.635, 9.815, 12.049], [1.965, 10.33, 10.052], [8.06, 9.95, 14.205], [3.262, 9.966, 12.98], [0.766, 4.165, 16.616], [10.397, 3.47, 13.48], [4.824, 4.417, 17.748], [3.05, 8.328, 18.105], [3.79, 5.18, 13.725], [3.926, 8.6, 16.355]]}, "run_times": ["melt and quench of 2 cells with the learned potential PET-MAD, 64 runs (167 atoms): 2,151 to 11,276 s each on 4 vCPUs (AMD EPYC, Intel Xeon).", "r²SCAN relaxation, 127 runs (167 atoms): 520 to 3,984 s each on 16 vCPUs (AMD EPYC, Intel Xeon).", "HSE06 single point, 4 runs (167 atoms): 663 to 1,108 s each on 16 vCPUs (AMD EPYC, Intel Xeon)."]}